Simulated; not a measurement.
{"formula": "Sr2LaFe2O7", "space_group": "I4/mmm", "property": "orbital make-up of the electronic states", "method": {"name": "r²SCAN+U (U = 2.5 eV on Fe), with Löwdin's projections of the states", "program": "our DFT code", "known_error": "In our tests on eleven compounds of Cr to Ni, VASP's U, which acts on other orbitals than our DFT code's, gave the d states 1 to 9 points more of the valence edge, in one made the lowest empty state another band's, and moved the d states' centre up by up to 0.4 eV and the anion's p down by up to 0.6 in the five where those were compared, while another choice of orbitals often changes a share by 10 to 60% of itself."}, "notes": ["Our DFT code projects the states on free atoms' orbitals, made orthogonal by Löwdin's method, and our own script averages over energy, so counts and shares are approximate.", "A shell's centre is the mean energy of the middle 80% of its filled states, over all its element's atoms, and its marks are the means around their 10% and 90% points. Its count includes its share of the bonds, so a formally empty shell has one too.", "What a shell has below the lowest energy that is counted, as in the 2s bands of N, O and F, is left out, so its count can be short.", "Energies are from the Fermi level, and states are counted down to −12 eV. A shell may have gaps between its marks, so its centre is a mean and needn't be a level. Weight in a distant band can pull a mark far out, and the centre too.", "The U lowers the filled states of the shell that it acts on and raises the empty ones, so these figures depend on its size.", "Densities of states are of both spins, and are converged to about 5%, except beside narrow peaks and in dips. Those at the Fermi level are averaged over about 0.1 eV, so beside a steep edge they take in its tail.", "The rest of the states lies in shells that aren't named, such as most elements' outer s, or in no orbital, as between the atoms. Most metals' empty p shells aren't projected on, so their neighbours' counts and shares take in part of that weight.", "The empty d shell of Sr is projected on for the shares, and not for the counts.", "The d shells of Sr and La are wide enough to take in part of the neighbours' states, so their weight in the filled states and at the Fermi level can be too high.", "The f shell of La is empty in the free atom, so its count is mixed in from other states, and its weight in the filled states and at the Fermi level depends much on the projection.", "The remaining notes are on the crystal's structure and ground state.", "r²SCAN+U can choose the wrong magnetic order, or give one to a crystal that really has none."], "caution": "The crystal's structure or ground state is in some doubt; see the notes after the results.", "structure": {"cell": {"a": 3.88, "c": 20.297}, "sites": [["Sr", "4e", 0, 0, 0.1838], ["La", "2a", 0, 0, 0], ["Fe", "4e", 0, 0, 0.401], ["O", "2b", 0, 0, 0.5], ["O", "4e", 0, 0, 0.3053], ["O", "8g", 0, 0.5, 0.0915]], "relaxed_in": "r²SCAN+U (U = 2.5 eV on Fe)", "starting_structure": "a calculated one, made by putting other elements into a structure from the Materials Project or the Crystallography Open Database and relaxing it with the learned potential PET-OMat"}, "values": {"filled_shells": {"La 5d": {"electrons_per_atom": 1.1, "centre_eV": -3.75, "lower_mark_eV": -6.1, "upper_mark_eV": -2.2}, "La 4f": {"electrons_per_atom": 0.2, "centre_eV": -2.8, "lower_mark_eV": -5.3, "upper_mark_eV": -1.6}, "Fe 3d": {"electrons_per_atom": 5.6, "centre_eV": -6.49, "lower_mark_eV": -7.9, "upper_mark_eV": -2.8}, "O 2p": {"electrons_per_atom": 5.1, "centre_eV": -3.14, "lower_mark_eV": -5.8, "upper_mark_eV": -1.6}}, "states_at_the_fermi_level_per_eV_per_atom": 0.076, "mean_states_per_eV_per_atom_in_ranges_from_the_fermi_level": {"−1.5 to 0 eV": 0.17, "−0.3 to 0 eV": 0.074, "0 to 0.3 eV": 0.083, "0 to 1.5 eV": 0.12}, "shares_at_the_fermi_level_percent": {"O 2p": 72, "Fe 3d": 23, "Sr 4d": 1, "the rest": 4}, "states_at_the_fermi_level_per_eV_per_atom_of_its_element": {"Sr 4d": 0.004, "La 5d": 0.001, "La 4f": 0.002, "Fe 3d": 0.11, "O 2p": 0.093}}, "ground_state": {"method": "r²SCAN+U", "program": "our DFT code", "energy_above_hull_meV_per_atom": 7, "magnetic_order": "ferromagnetic", "kind_of_order_is_decided_in_this_method": false}, "notes_on_the_results": {"notes": ["Within 1.5 eV of the Fermi level the density of states, per eV and atom and averaged over about 0.1 eV, is highest (0.54) at the lower end of that range. Within 1.5 eV of the Fermi level it is lowest (0.049) at +1.05 eV.", "The remaining notes are on the crystal's structure and ground state.", "The magnetic order is undecided, since the lowest states are too close to rank with confidence.", "The Fe ions lie on a symmetry axis and, by a rough count from the net moment, may have their d level partly filled, and no run started from a Jahn–Teller distortion that alternates from ion to ion. So r²SCAN+U could have missed a gap that needs such a distortion, or an order of the orbitals or charges.", "The electrons with a U may settle in several states, and this is the lowest that a search found in this cell.", "The crystal comes out as a metal with its U, which suits insulators: a U favours moments, and an order of charges or orbitals that would open a gap can be missed."]}, "run_times": {"this_property": ["Our DFT code, r²SCAN+U single point with density of states, 2 runs (12 atoms, 9×9×9 k-mesh, 17×17×17 k-mesh for the density of states, spin-polarised): 63 to 68 s each on 16 vCPUs (AMD EPYC).", "Of these, the runs added for the analysis of the shells (methods run: r²SCAN+U) used 18 vCPU-minutes.", "Of these, the runs added for the analysis of the Fermi level (methods run: r²SCAN+U) used 17 vCPU-minutes.", "A calculation may also rest on runs that weren't added for it."]}}